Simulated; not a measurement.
{"material": "amorphous Si₀.₇Sr₀.₃O₁.₇ on GaN", "family": "amorphous insulators on GaN and silicon carbide", "design": {"channel": "GaN", "host": "Si", "guest": "Sr", "share": 0.3, "nitrogen": 0}, "what": "one periodic stack of amorphous Si₀.₇Sr₀.₃O₁.₇ and GaN(0001), with two interfaces", "formula": "Ga120Sr13H18N120O82Si30", "method": "Quenched from the melt with the learned potential PET-MAD, and partly relaxed in r²SCAN with the channel's inner planes held. The barriers use this stack's line-up, HSE06 edges for the channel, and dielectric-dependent PBE0 edges for the vibrating glass. The channel is two mirrored halves, whose backs are capped with hydrogen and face each other across a gap.", "check_against_measurements": {"summary": "Barriers for holes were compared with 18 photoemission values from three groups, mostly of simple oxides on GaN. A change of insulator within one group's values was 0.63 eV off, against 1.03 eV for predicting no change, but among the metal oxides alone it was hardly better than predicting no change. Barriers for electrons failed the same check (1.6 eV off, no better than no change), and oxynitrides, the interface's own dipole and the other properties are unchecked.", "properties": {"barrier for holes": {"bar": "missed, with an error in a change of 0.63 eV, where 0.5 was allowed and predicting no change gives 1.03", "least_change_taken_as_resolved": "0.65 eV"}}, "failed": {"barrier for electrons": "an error in a change of 1.63 eV, against a bar of 0.50 and 1.60 for predicting no change"}}, "known_limit": "Against 12 measured cases on GaN and SiC, ten of this method's conduction edges were within about 0.8 eV, as often high as low. MgO's was about 3 eV too low, and that of an oxide of Al and Ti 1.5 eV too high. So a change in the barrier for electrons between insulators was no better than predicting none.", "caveats": ["By our own rule, a cell is partly crystallised if its cations' strongest Bragg peak is over half a perfect crystal's. Glassy ones have 0.15 to 0.4 of it, and some lie between.", "The hybrid's gaps of these glasses can miss those of real films by about 2 eV either way. Silica's is 9.9 eV against a measured 8.9 (Afanas'ev and Stesmans, 2000), and MgO's barriers on GaN are 2.3 eV for holes and 0.1 for electrons, against a measured 1.2 and 2.8 (Supardan and colleagues, 2019)."], "against_photoemission": "This very pair wasn't compared. In the check's SiO₂ on GaN, the barrier for holes is within 0.1 eV of the median of 2 series of measurements (whose values span 1.2 eV). This design may miss by another amount.", "quench_ps": 13.8, "partly_crystallised": false, "strongest_bragg_peak_of_the_cations": 0.175, "barriers_ev": {"electrons": 3.931, "holes": 0.838}, "r2scan_gap_at_one_k_point_ev": 1.227, "largest_force_left_ev_angstrom": 0.08, "structure_from_learned_potential": {"lattice_angstrom": [[9.567, 5.524, 0.0], [-9.567, 5.524, 0.0], [0.0, 0.0, 50.19]], "sites_fractional": [["Ga", 0.9973, 0.5052, 0.5604], ["Ga", 0.1635, 0.8352, 0.5597], ["Ga", 0.9962, 0.0027, 0.5609], ["Ga", 0.1694, 0.3409, 0.5579], ["Ga", 0.3298, 0.6686, 0.5589], ["Ga", 0.3327, 0.1698, 0.553], ["Ga", 0.4958, 0.5036, 0.5572], ["Ga", 0.6637, 0.8354, 0.5523], ["Ga", 0.5019, 0.0049, 0.5639], ["Ga", 0.6648, 0.3374, 0.5627], ["Ga", 0.8336, 0.6688, 0.5584], ["Ga", 0.8305, 0.1723, 0.5589], ["N", 0.1654, 0.6707, 0.5462], ["N", 0.3328, 0.0013, 0.5475], ["N", 0.1629, 0.1674, 0.5466], ["N", 0.3327, 0.5061, 0.544], ["N", 0.4972, 0.837, 0.5467], ["N", 0.4984, 0.3375, 0.546], ["N", 0.6675, 0.6694, 0.5458], ["N", 0.8321, 0.0037, 0.5462], ["N", 0.663, 0.1697, 0.5474], ["N", 0.829, 0.5003, 0.5461], ["N", 0.9991, 0.8402, 0.5465], ["N", 0.9997, 0.3385, 0.5469], ["Ga", 0.1658, 0.6663, 0.5076], ["Ga", 0.3336, 0.9982, 0.5075], ["Ga", 0.1649, 0.1666, 0.5069], ["Ga", 0.3331, 0.5011, 0.5064], ["Ga", 0.4974, 0.8339, 0.5071], ["Ga", 0.5022, 0.335, 0.5068], ["Ga", 0.6674, 0.6658, 0.5064], ["Ga", 0.8351, 0.0022, 0.5067], ["Ga", 0.6654, 0.1671, 0.5085], ["Ga", 0.8327, 0.499, 0.5078], ["Ga", 0.0002, 0.8345, 0.5077], ["Ga", 0.9999, 0.335, 0.5077], ["N", 0.0, 0.5, 0.4945], ["N", 0.1667, 0.8333, 0.4945], ["N", 0.0, 0.0, 0.4945], ["N", 0.1667, 0.3333, 0.4945], ["N", 0.3333, 0.6667, 0.4945], ["N", 0.3333, 0.1667, 0.4945], ["N", 0.5, 0.5, 0.4945], ["N", 0.6667, 0.8333, 0.4945], ["N", 0.5, 0.0, 0.4945], ["N", 0.6667, 0.3333, 0.4945], ["N", 0.8333, 0.6667, 0.4945], ["N", 0.8333, 0.1667, 0.4945], ["Ga", 0.0, 0.5, 0.4555], ["Ga", 0.1667, 0.8333, 0.4555], ["Ga", 0.0, 0.0, 0.4555], ["Ga", 0.1667, 0.3333, 0.4555], ["Ga", 0.3333, 0.6667, 0.4555], ["Ga", 0.3333, 0.1667, 0.4555], ["Ga", 0.5, 0.5, 0.4555], ["Ga", 0.6667, 0.8333, 0.4555], ["Ga", 0.5, 0.0, 0.4555], ["Ga", 0.6667, 0.3333, 0.4555], ["Ga", 0.8333, 0.6667, 0.4555], ["Ga", 0.8333, 0.1667, 0.4555], ["N", 0.1667, 0.6667, 0.4428], ["N", 0.3333, 1.0, 0.4428], ["N", 0.1667, 0.1667, 0.4428], ["N", 0.3333, 0.5, 0.4428], ["N", 0.5, 0.8333, 0.4428], ["N", 0.5, 0.3333, 0.4428], ["N", 0.6667, 0.6667, 0.4428], ["N", 0.8333, 1.0, 0.4428], ["N", 0.6667, 0.1667, 0.4428], ["N", 0.8333, 0.5, 0.4428], ["N", 0.0, 0.8333, 0.4428], ["N", 1.0, 0.3333, 0.4428], ["Ga", 0.1667, 0.6667, 0.4038], ["Ga", 0.3333, 1.0, 0.4038], ["Ga", 0.1667, 0.1667, 0.4038], ["Ga", 0.3333, 0.5, 0.4038], ["Ga", 0.5, 0.8333, 0.4038], ["Ga", 0.5, 0.3333, 0.4038], ["Ga", 0.6667, 0.6667, 0.4038], ["Ga", 0.8333, 1.0, 0.4038], ["Ga", 0.6667, 0.1667, 0.4038], ["Ga", 0.8333, 0.5, 0.4038], ["Ga", 0.0, 0.8333, 0.4038], ["Ga", 1.0, 0.3333, 0.4038], ["N", 0.0, 0.5, 0.391], ["N", 0.1667, 0.8333, 0.391], ["N", 0.0, 0.0, 0.391], ["N", 0.1667, 0.3333, 0.391], ["N", 0.3333, 0.6667, 0.391], ["N", 0.3333, 0.1667, 0.391], ["N", 0.5, 0.5, 0.391], ["N", 0.6667, 0.8333, 0.391], ["N", 0.5, 0.0, 0.391], ["N", 0.6667, 0.3333, 0.391], ["N", 0.8333, 0.6667, 0.391], ["N", 0.8333, 0.1667, 0.391], ["Ga", 0.0, 0.5, 0.352], ["Ga", 0.1667, 0.8333, 0.352], ["Ga", 0.0, 0.0, 0.352], ["Ga", 0.1667, 0.3333, 0.352], ["Ga", 0.3333, 0.6667, 0.352], ["Ga", 0.3333, 0.1667, 0.352], ["Ga", 0.5, 0.5, 0.352], ["Ga", 0.6667, 0.8333, 0.352], ["Ga", 0.5, 0.0, 0.352], ["Ga", 0.6667, 0.3333, 0.352], ["Ga", 0.8333, 0.6667, 0.352], ["Ga", 0.8333, 0.1667, 0.352], ["N", 0.1667, 0.6667, 0.3393], ["N", 0.3333, 1.0, 0.3393], ["N", 0.1667, 0.1667, 0.3393], ["N", 0.3333, 0.5, 0.3393], ["N", 0.5, 0.8333, 0.3393], ["N", 0.5, 0.3333, 0.3393], ["N", 0.6667, 0.6667, 0.3393], ["N", 0.8333, 1.0, 0.3393], ["N", 0.6667, 0.1667, 0.3393], ["N", 0.8333, 0.5, 0.3393], ["N", 0.0, 0.8333, 0.3393], ["N", 1.0, 0.3333, 0.3393], ["H", 0.3333, 1.0, 0.319], ["H", 0.1667, 0.1667, 0.319], ["H", 0.3333, 0.5, 0.319], ["H", 0.5, 0.8333, 0.319], ["H", 0.6667, 0.6667, 0.319], ["H", 0.6667, 0.1667, 0.319], ["H", 0.8333, 0.5, 0.319], ["H", 0.0, 0.8333, 0.319], ["H", 1.0, 0.3333, 0.319], ["Ga", 0.0089, 0.5007, 0.9982], ["Ga", 0.1653, 0.8342, 0.0027], ["Ga", 0.9984, 0.9935, 0.0012], ["Ga", 0.1686, 0.3319, 0.9999], ["Ga", 0.3386, 0.6666, 0.0016], ["Ga", 0.3377, 0.1601, 0.9996], ["Ga", 0.4973, 0.4932, 0.9999], ["Ga", 0.6672, 0.8285, 0.0026], ["Ga", 0.5053, 0.9987, 0.0005], ["Ga", 0.6727, 0.3328, 0.9992], ["Ga", 0.8345, 0.6625, 0.0002], ["Ga", 0.838, 0.1619, 0.9998], ["N", 0.17, 0.6686, 0.0129], ["N", 0.3381, 0.9987, 0.0133], ["N", 0.1698, 0.1621, 0.0105], ["N", 0.3356, 0.4963, 0.0138], ["N", 0.5028, 0.8331, 0.0137], ["N", 0.5015, 0.3276, 0.0124], ["N", 0.6653, 0.6581, 0.0125], ["N", 0.8356, 0.9962, 0.0142], ["N", 0.6726, 0.1671, 0.012], ["N", 0.8397, 0.4977, 0.0116], ["N", 0.9948, 0.8287, 0.0149], ["N", 0.0013, 0.3313, 0.0125], ["Ga", 0.1665, 0.6662, 0.0518], ["Ga", 0.3344, 0.0003, 0.0521], ["Ga", 0.1673, 0.1664, 0.0513], ["Ga", 0.3339, 0.4994, 0.0521], ["Ga", 0.5, 0.8334, 0.0523], ["Ga", 0.5005, 0.3327, 0.0515], ["Ga", 0.6666, 0.665, 0.0517], ["Ga", 0.8339, 0.0001, 0.0524], ["Ga", 0.668, 0.1672, 0.0513], ["Ga", 0.8348, 0.4997, 0.0511], ["Ga", 0.9987, 0.8326, 0.0528], ["Ga", 0.9999, 0.3334, 0.0513], ["N", 0.0, 0.5, 0.0645], ["N", 0.1667, 0.8333, 0.0645], ["N", 0.0, 0.0, 0.0645], ["N", 0.1667, 0.3333, 0.0645], ["N", 0.3333, 0.6667, 0.0645], ["N", 0.3333, 0.1667, 0.0645], ["N", 0.5, 0.5, 0.0645], ["N", 0.6667, 0.8333, 0.0645], ["N", 0.5, 0.0, 0.0645], ["N", 0.6667, 0.3333, 0.0645], ["N", 0.8333, 0.6667, 0.0645], ["N", 0.8333, 0.1667, 0.0645], ["Ga", 0.0, 0.5, 0.1035], ["Ga", 0.1667, 0.8333, 0.1035], ["Ga", 0.0, 0.0, 0.1035], ["Ga", 0.1667, 0.3333, 0.1035], ["Ga", 0.3333, 0.6667, 0.1035], ["Ga", 0.3333, 0.1667, 0.1035], ["Ga", 0.5, 0.5, 0.1035], ["Ga", 0.6667, 0.8333, 0.1035], ["Ga", 0.5, 0.0, 0.1035], ["Ga", 0.6667, 0.3333, 0.1035], ["Ga", 0.8333, 0.6667, 0.1035], ["Ga", 0.8333, 0.1667, 0.1035], ["N", 0.1667, 0.6667, 0.1162], ["N", 0.3333, 1.0, 0.1162], ["N", 0.1667, 0.1667, 0.1162], ["N", 0.3333, 0.5, 0.1162], ["N", 0.5, 0.8333, 0.1162], ["N", 0.5, 0.3333, 0.1162], ["N", 0.6667, 0.6667, 0.1162], ["N", 0.8333, 1.0, 0.1162], ["N", 0.6667, 0.1667, 0.1162], ["N", 0.8333, 0.5, 0.1162], ["N", 0.0, 0.8333, 0.1162], ["N", 1.0, 0.3333, 0.1162], ["Ga", 0.1667, 0.6667, 0.1552], ["Ga", 0.3333, 1.0, 0.1552], ["Ga", 0.1667, 0.1667, 0.1552], ["Ga", 0.3333, 0.5, 0.1552], ["Ga", 0.5, 0.8333, 0.1552], ["Ga", 0.5, 0.3333, 0.1552], ["Ga", 0.6667, 0.6667, 0.1552], ["Ga", 0.8333, 1.0, 0.1552], ["Ga", 0.6667, 0.1667, 0.1552], ["Ga", 0.8333, 0.5, 0.1552], ["Ga", 0.0, 0.8333, 0.1552], ["Ga", 1.0, 0.3333, 0.1552], ["N", 0.0, 0.5, 0.168], ["N", 0.1667, 0.8333, 0.168], ["N", 0.0, 0.0, 0.168], ["N", 0.1667, 0.3333, 0.168], ["N", 0.3333, 0.6667, 0.168], ["N", 0.3333, 0.1667, 0.168], ["N", 0.5, 0.5, 0.168], ["N", 0.6667, 0.8333, 0.168], ["N", 0.5, 0.0, 0.168], ["N", 0.6667, 0.3333, 0.168], ["N", 0.8333, 0.6667, 0.168], ["N", 0.8333, 0.1667, 0.168], ["Ga", 0.0, 0.5, 0.207], ["Ga", 0.1667, 0.8333, 0.207], ["Ga", 0.0, 0.0, 0.207], ["Ga", 0.1667, 0.3333, 0.207], ["Ga", 0.3333, 0.6667, 0.207], ["Ga", 0.3333, 0.1667, 0.207], ["Ga", 0.5, 0.5, 0.207], ["Ga", 0.6667, 0.8333, 0.207], ["Ga", 0.5, 0.0, 0.207], ["Ga", 0.6667, 0.3333, 0.207], ["Ga", 0.8333, 0.6667, 0.207], ["Ga", 0.8333, 0.1667, 0.207], ["N", 0.1667, 0.6667, 0.2197], ["N", 0.3333, 1.0, 0.2197], ["N", 0.1667, 0.1667, 0.2197], ["N", 0.3333, 0.5, 0.2197], ["N", 0.5, 0.8333, 0.2197], ["N", 0.5, 0.3333, 0.2197], ["N", 0.6667, 0.6667, 0.2197], ["N", 0.8333, 1.0, 0.2197], ["N", 0.6667, 0.1667, 0.2197], ["N", 0.8333, 0.5, 0.2197], ["N", 0.0, 0.8333, 0.2197], ["N", 1.0, 0.3333, 0.2197], ["H", 0.3333, 1.0, 0.2401], ["H", 0.1667, 0.1667, 0.2401], ["H", 0.3333, 0.5, 0.2401], ["H", 0.5, 0.8333, 0.2401], ["H", 0.6667, 0.6667, 0.2401], ["H", 0.6667, 0.1667, 0.2401], ["H", 0.8333, 0.5, 0.2401], ["H", 0.0, 0.8333, 0.2401], ["H", 1.0, 0.3333, 0.2401], ["O", 0.5083, 0.0085, 0.9643], ["Si", 0.8067, 0.9716, 0.952], ["Sr", 0.9568, 0.5181, 0.6737], ["O", 0.8138, 0.1334, 0.8092], ["Si", 0.6941, 0.6354, 0.8716], ["O", 0.1392, 0.6702, 0.9017], ["O", 0.8503, 0.6811, 0.595], ["O", 0.4085, 0.9686, 0.8307], ["O", 0.9977, 0.8626, 0.6976], ["O", 0.1328, 0.8143, 0.596], ["O", 0.8166, 0.6619, 0.7481], ["O", 0.6925, 0.7081, 0.6606], ["O", 0.4939, 0.4613, 0.9629], ["Si", 0.4776, 0.2292, 0.8969], ["Si", 0.0991, 0.8799, 0.7745], ["Sr", 0.8544, 0.8772, 0.7342], ["Si", 0.9372, 0.1864, 0.6588], ["O", 0.1164, 0.9301, 0.7439], ["Si", 0.148, 0.5264, 0.8972], ["Sr", 0.6455, 0.5282, 0.6259], ["O", 0.9644, 0.8675, 0.7884], ["Si", 0.0002, 0.8342, 0.9539], ["O", 0.9907, 0.4058, 0.8988], ["O", 0.6778, 0.8351, 0.9663], ["O", 0.488, 0.5342, 0.5927], ["O", 0.8601, 0.2695, 0.6654], ["O", 0.2472, 0.5309, 0.8727], ["Si", 0.1767, 0.8255, 0.9098], ["O", 0.9768, 0.5153, 0.8054], ["O", 0.641, 0.7415, 0.7131], ["Si", 0.678, 0.3635, 0.8487], ["Si", 0.5236, 0.3432, 0.9506], ["Si", 0.2951, 0.5379, 0.6633], ["O", 0.8392, 0.1679, 0.5952], ["O", 0.323, 0.6439, 0.5954], ["O", 0.059, 0.5174, 0.9622], ["O", 0.3959, 0.1727, 0.9586], ["O", 0.6458, 0.025, 0.8504], ["O", 0.9264, 0.4953, 0.7448], ["Si", 0.5063, 0.9012, 0.8379], ["Si", 0.3596, 0.1081, 0.6804], ["Si", 0.9307, 0.1217, 0.613], ["O", 0.5181, 0.5897, 0.876], ["O", 0.8734, 0.6847, 0.9637], ["O", 0.2434, 0.9794, 0.7912], ["Si", 0.7811, 0.507, 0.7409], ["Sr", 0.9672, 0.1673, 0.9007], ["Si", 0.2578, 0.9422, 0.8219], ["O", 0.3609, 0.5085, 0.6361], ["O", 0.3401, 0.6421, 0.9658], ["O", 0.2978, 0.8978, 0.9318], ["O", 0.2491, 0.1652, 0.6745], ["O", 0.2147, 0.3635, 0.5928], ["O", 0.7812, 0.9558, 0.9213], ["O", 0.4949, 0.2325, 0.6961], ["O", 0.7339, 0.5057, 0.8675], ["Sr", 0.3675, 0.5085, 0.7338], ["Sr", 0.5608, 0.6863, 0.9259], ["O", 0.1449, 0.8982, 0.9701], ["O", 0.5615, 0.2525, 0.8701], ["Si", 0.5898, 0.6576, 0.6859], ["O", 0.6407, 0.3425, 0.5975], ["O", 0.1061, 0.7183, 0.7179], ["O", 0.5389, 0.4879, 0.6916], ["O", 0.6333, 0.3851, 0.8202], ["Sr", 0.9261, 0.9693, 0.8324], ["O", 0.4415, 0.7779, 0.8608], ["Si", 0.1271, 0.8754, 0.7137], ["Sr", 0.9336, 0.8804, 0.6541], ["Sr", 0.7838, 0.3153, 0.7895], ["Si", 0.1984, 0.5074, 0.9541], ["O", 0.2097, 0.3907, 0.6791], ["O", 0.9817, 0.0271, 0.5973], ["O", 0.8339, 0.0382, 0.6403], ["O", 0.9136, 0.1558, 0.8571], ["O", 0.9881, 0.5373, 0.5959], ["O", 0.668, 0.4029, 0.7616], ["Si", 0.1752, 0.2386, 0.6917], ["Sr", 0.6418, 0.1859, 0.6308], ["O", 0.9813, 0.6884, 0.6387], ["Sr", 0.685, 0.5898, 0.7942], ["O", 0.2785, 0.9756, 0.701], ["O", 0.5318, 0.3631, 0.9181], ["O", 0.2389, 0.5207, 0.9226], ["O", 0.0333, 0.8101, 0.9233], ["Si", 0.4153, 0.6611, 0.8023], ["O", 0.1963, 0.5675, 0.7437], ["O", 0.7492, 0.7328, 0.8459], ["O", 0.2613, 0.645, 0.7995], ["O", 0.9535, 0.9556, 0.9612], ["O", 0.667, 0.3571, 0.9622], ["O", 0.0444, 0.2459, 0.6327], ["O", 0.4039, 0.0575, 0.6542], ["O", 0.7466, 0.4584, 0.7093], ["Si", 0.424, 0.0429, 0.9431], ["O", 0.2159, 0.914, 0.8831], ["O", 0.0044, 0.1383, 0.6828], ["O", 0.2138, 0.036, 0.8404], ["O", 0.1465, 0.7747, 0.8239], ["O", 0.433, 0.6408, 0.681], ["O", 0.4902, 0.9873, 0.5989], ["Si", 0.4034, 0.6142, 0.8594], ["O", 0.4041, 0.5683, 0.8291], ["Sr", 0.3106, 0.8303, 0.6298], ["Si", 0.6128, 0.3915, 0.6887], ["Si", 0.1192, 0.6508, 0.8026], ["O", 0.4773, 0.6136, 0.7788], ["O", 0.2034, 0.6088, 0.6575], ["Si", 0.1945, 0.0423, 0.8728], ["Sr", 0.8509, 0.5284, 0.9149], ["O", 0.68, 0.3985, 0.66], ["O", 0.1773, 0.3583, 0.9641], ["O", 0.7434, 0.6723, 0.9021], ["O", 0.848, 0.122, 0.9646], ["O", 0.5215, 0.826, 0.8112], ["O", 0.7837, 0.3013, 0.8451], ["Si", 0.0895, 0.6193, 0.7435], ["Si", 0.9874, 0.6752, 0.607], ["O", 0.1095, 0.7264, 0.7718], ["Si", 0.3378, 0.5095, 0.6045], ["Si", 0.7952, 0.1591, 0.8399], ["O", 0.5031, 0.1248, 0.9162], ["O", 0.3175, 0.1779, 0.8891], ["O", 0.2083, 0.2595, 0.7222], ["O", 0.0492, 0.0288, 0.8781]]}, "structure_after_r2scan": {"lattice_angstrom": [[9.567, 5.524, 0.0], [-9.567, 5.524, 0.0], [0.0, 0.0, 50.19]], "sites_fractional": [["Ga", 0.9976, 0.5053, 0.5607], ["Ga", 0.1641, 0.835, 0.5599], ["Ga", 0.9966, 0.0028, 0.5607], ["Ga", 0.17, 0.3408, 0.558], ["Ga", 0.3302, 0.6683, 0.5591], ["Ga", 0.3333, 0.1701, 0.5537], ["Ga", 0.4962, 0.5037, 0.5574], ["Ga", 0.6642, 0.8354, 0.5528], ["Ga", 0.5024, 0.0047, 0.564], ["Ga", 0.6652, 0.3372, 0.5626], ["Ga", 0.8344, 0.6687, 0.5586], ["Ga", 0.8308, 0.1718, 0.559], ["N", 0.1658, 0.6705, 0.5463], ["N", 0.3329, 0.0015, 0.5475], ["N", 0.1635, 0.1677, 0.5465], ["N", 0.3333, 0.5062, 0.544], ["N", 0.4975, 0.8364, 0.5467], ["N", 0.4987, 0.3376, 0.546], ["N", 0.6682, 0.6695, 0.5459], ["N", 0.8322, 0.0034, 0.546], ["N", 0.6637, 0.1695, 0.5473], ["N", 0.8301, 0.5007, 0.5462], ["N", 0.9998, 0.8401, 0.5465], ["N", 0.0002, 0.3388, 0.5471], ["Ga", 0.1659, 0.6663, 0.5078], ["Ga", 0.3335, 0.9983, 0.5078], ["Ga", 0.1651, 0.1667, 0.5071], ["Ga", 0.3332, 0.5011, 0.5065], ["Ga", 0.4975, 0.8338, 0.5074], ["Ga", 0.502, 0.3349, 0.507], ["Ga", 0.6676, 0.666, 0.5066], ["Ga", 0.8349, 0.0021, 0.5069], ["Ga", 0.6655, 0.1671, 0.5086], ["Ga", 0.8328, 0.499, 0.5079], ["Ga", 0.0004, 0.8345, 0.5078], ["Ga", 1.0, 0.3352, 0.508], ["N", 0.0, 0.5, 0.4945], ["N", 0.1667, 0.8333, 0.4945], ["N", 0.0, 0.0, 0.4945], ["N", 0.1667, 0.3333, 0.4945], ["N", 0.3333, 0.6667, 0.4945], ["N", 0.3333, 0.1667, 0.4945], ["N", 0.5, 0.5, 0.4945], ["N", 0.6667, 0.8333, 0.4945], ["N", 0.5, 0.0, 0.4945], ["N", 0.6667, 0.3333, 0.4945], ["N", 0.8333, 0.6667, 0.4945], ["N", 0.8333, 0.1667, 0.4945], ["Ga", 0.0, 0.5, 0.4555], ["Ga", 0.1667, 0.8333, 0.4555], ["Ga", 0.0, 0.0, 0.4555], ["Ga", 0.1667, 0.3333, 0.4555], ["Ga", 0.3333, 0.6667, 0.4555], ["Ga", 0.3333, 0.1667, 0.4555], ["Ga", 0.5, 0.5, 0.4555], ["Ga", 0.6667, 0.8333, 0.4555], ["Ga", 0.5, 0.0, 0.4555], ["Ga", 0.6667, 0.3333, 0.4555], ["Ga", 0.8333, 0.6667, 0.4555], ["Ga", 0.8333, 0.1667, 0.4555], ["N", 0.1667, 0.6667, 0.4428], ["N", 0.3333, 1.0, 0.4428], ["N", 0.1667, 0.1667, 0.4428], ["N", 0.3333, 0.5, 0.4428], ["N", 0.5, 0.8333, 0.4428], ["N", 0.5, 0.3333, 0.4428], ["N", 0.6667, 0.6667, 0.4428], ["N", 0.8333, 1.0, 0.4428], ["N", 0.6667, 0.1667, 0.4428], ["N", 0.8333, 0.5, 0.4428], ["N", 0.0, 0.8333, 0.4428], ["N", 1.0, 0.3333, 0.4428], ["Ga", 0.1667, 0.6667, 0.4038], ["Ga", 0.3333, 1.0, 0.4038], ["Ga", 0.1667, 0.1667, 0.4038], ["Ga", 0.3333, 0.5, 0.4038], ["Ga", 0.5, 0.8333, 0.4038], ["Ga", 0.5, 0.3333, 0.4038], ["Ga", 0.6667, 0.6667, 0.4038], ["Ga", 0.8333, 1.0, 0.4038], ["Ga", 0.6667, 0.1667, 0.4038], ["Ga", 0.8333, 0.5, 0.4038], ["Ga", 0.0, 0.8333, 0.4038], ["Ga", 1.0, 0.3333, 0.4038], ["N", 0.0, 0.5, 0.391], ["N", 0.1667, 0.8333, 0.391], ["N", 0.0, 0.0, 0.391], ["N", 0.1667, 0.3333, 0.391], ["N", 0.3333, 0.6667, 0.391], ["N", 0.3333, 0.1667, 0.391], ["N", 0.5, 0.5, 0.391], ["N", 0.6667, 0.8333, 0.391], ["N", 0.5, 0.0, 0.391], ["N", 0.6667, 0.3333, 0.391], ["N", 0.8333, 0.6667, 0.391], ["N", 0.8333, 0.1667, 0.391], ["Ga", 0.0, 0.5, 0.352], ["Ga", 0.1667, 0.8333, 0.352], ["Ga", 0.0, 0.0, 0.352], ["Ga", 0.1667, 0.3333, 0.352], ["Ga", 0.3333, 0.6667, 0.352], ["Ga", 0.3333, 0.1667, 0.352], ["Ga", 0.5, 0.5, 0.352], ["Ga", 0.6667, 0.8333, 0.352], ["Ga", 0.5, 0.0, 0.352], ["Ga", 0.6667, 0.3333, 0.352], ["Ga", 0.8333, 0.6667, 0.352], ["Ga", 0.8333, 0.1667, 0.352], ["N", 0.1667, 0.6667, 0.3393], ["N", 0.3333, 1.0, 0.3393], ["N", 0.1667, 0.1667, 0.3393], ["N", 0.3333, 0.5, 0.3393], ["N", 0.5, 0.8333, 0.3393], ["N", 0.5, 0.3333, 0.3393], ["N", 0.6667, 0.6667, 0.3393], ["N", 0.8333, 1.0, 0.3393], ["N", 0.6667, 0.1667, 0.3393], ["N", 0.8333, 0.5, 0.3393], ["N", 0.0, 0.8333, 0.3393], ["N", 1.0, 0.3333, 0.3393], ["H", 0.3333, 1.0, 0.319], ["H", 0.1667, 0.1667, 0.319], ["H", 0.3333, 0.5, 0.319], ["H", 0.5, 0.8333, 0.319], ["H", 0.6667, 0.6667, 0.319], ["H", 0.6667, 0.1667, 0.319], ["H", 0.8333, 0.5, 0.319], ["H", 0.0, 0.8333, 0.319], ["H", 1.0, 0.3333, 0.319], ["Ga", 0.0081, 0.5002, 0.998], ["Ga", 0.165, 0.8343, 0.0024], ["Ga", 0.998, 0.9933, 0.0009], ["Ga", 0.1683, 0.3322, 0.9997], ["Ga", 0.338, 0.6666, 0.0013], ["Ga", 0.337, 0.1597, 0.9992], ["Ga", 0.4964, 0.4925, 0.9995], ["Ga", 0.6669, 0.8284, 0.0019], ["Ga", 0.5046, 0.9985, 0.0002], ["Ga", 0.6716, 0.3328, 0.9988], ["Ga", 0.8343, 0.6624, 0.0001], ["Ga", 0.8374, 0.1616, 0.9994], ["N", 0.1694, 0.6686, 0.0128], ["N", 0.3376, 0.9987, 0.0132], ["N", 0.1692, 0.162, 0.0104], ["N", 0.3357, 0.4966, 0.0137], ["N", 0.5029, 0.8332, 0.0134], ["N", 0.5008, 0.3271, 0.0123], ["N", 0.6649, 0.6581, 0.0122], ["N", 0.8353, 0.9958, 0.014], ["N", 0.672, 0.1671, 0.0118], ["N", 0.8389, 0.4974, 0.0115], ["N", 0.9948, 0.829, 0.0148], ["N", 0.0006, 0.3308, 0.0125], ["Ga", 0.1665, 0.6664, 0.0517], ["Ga", 0.3344, 0.0004, 0.0519], ["Ga", 0.1673, 0.1664, 0.0511], ["Ga", 0.334, 0.4994, 0.0519], ["Ga", 0.5001, 0.8335, 0.052], ["Ga", 0.5003, 0.3327, 0.0513], ["Ga", 0.6664, 0.665, 0.0515], ["Ga", 0.8337, 1.0, 0.0522], ["Ga", 0.6679, 0.1673, 0.0511], ["Ga", 0.8346, 0.4996, 0.051], ["Ga", 0.9986, 0.8327, 0.0527], ["Ga", 0.9997, 0.3332, 0.0512], ["N", 0.0, 0.5, 0.0645], ["N", 0.1667, 0.8333, 0.0645], ["N", 0.0, 0.0, 0.0645], ["N", 0.1667, 0.3333, 0.0645], ["N", 0.3333, 0.6667, 0.0645], ["N", 0.3333, 0.1667, 0.0645], ["N", 0.5, 0.5, 0.0645], ["N", 0.6667, 0.8333, 0.0645], ["N", 0.5, 0.0, 0.0645], ["N", 0.6667, 0.3333, 0.0645], ["N", 0.8333, 0.6667, 0.0645], ["N", 0.8333, 0.1667, 0.0645], ["Ga", 0.0, 0.5, 0.1035], ["Ga", 0.1667, 0.8333, 0.1035], ["Ga", 0.0, 0.0, 0.1035], ["Ga", 0.1667, 0.3333, 0.1035], ["Ga", 0.3333, 0.6667, 0.1035], ["Ga", 0.3333, 0.1667, 0.1035], ["Ga", 0.5, 0.5, 0.1035], ["Ga", 0.6667, 0.8333, 0.1035], ["Ga", 0.5, 0.0, 0.1035], ["Ga", 0.6667, 0.3333, 0.1035], ["Ga", 0.8333, 0.6667, 0.1035], ["Ga", 0.8333, 0.1667, 0.1035], ["N", 0.1667, 0.6667, 0.1162], ["N", 0.3333, 1.0, 0.1162], ["N", 0.1667, 0.1667, 0.1162], ["N", 0.3333, 0.5, 0.1162], ["N", 0.5, 0.8333, 0.1162], ["N", 0.5, 0.3333, 0.1162], ["N", 0.6667, 0.6667, 0.1162], ["N", 0.8333, 1.0, 0.1162], ["N", 0.6667, 0.1667, 0.1162], ["N", 0.8333, 0.5, 0.1162], ["N", 0.0, 0.8333, 0.1162], ["N", 1.0, 0.3333, 0.1162], ["Ga", 0.1667, 0.6667, 0.1552], ["Ga", 0.3333, 1.0, 0.1552], ["Ga", 0.1667, 0.1667, 0.1552], ["Ga", 0.3333, 0.5, 0.1552], ["Ga", 0.5, 0.8333, 0.1552], ["Ga", 0.5, 0.3333, 0.1552], ["Ga", 0.6667, 0.6667, 0.1552], ["Ga", 0.8333, 1.0, 0.1552], ["Ga", 0.6667, 0.1667, 0.1552], ["Ga", 0.8333, 0.5, 0.1552], ["Ga", 0.0, 0.8333, 0.1552], ["Ga", 1.0, 0.3333, 0.1552], ["N", 0.0, 0.5, 0.168], ["N", 0.1667, 0.8333, 0.168], ["N", 0.0, 0.0, 0.168], ["N", 0.1667, 0.3333, 0.168], ["N", 0.3333, 0.6667, 0.168], ["N", 0.3333, 0.1667, 0.168], ["N", 0.5, 0.5, 0.168], ["N", 0.6667, 0.8333, 0.168], ["N", 0.5, 0.0, 0.168], ["N", 0.6667, 0.3333, 0.168], ["N", 0.8333, 0.6667, 0.168], ["N", 0.8333, 0.1667, 0.168], ["Ga", 0.0, 0.5, 0.207], ["Ga", 0.1667, 0.8333, 0.207], ["Ga", 0.0, 0.0, 0.207], ["Ga", 0.1667, 0.3333, 0.207], ["Ga", 0.3333, 0.6667, 0.207], ["Ga", 0.3333, 0.1667, 0.207], ["Ga", 0.5, 0.5, 0.207], ["Ga", 0.6667, 0.8333, 0.207], ["Ga", 0.5, 0.0, 0.207], ["Ga", 0.6667, 0.3333, 0.207], ["Ga", 0.8333, 0.6667, 0.207], ["Ga", 0.8333, 0.1667, 0.207], ["N", 0.1667, 0.6667, 0.2197], ["N", 0.3333, 1.0, 0.2197], ["N", 0.1667, 0.1667, 0.2197], ["N", 0.3333, 0.5, 0.2197], ["N", 0.5, 0.8333, 0.2197], ["N", 0.5, 0.3333, 0.2197], ["N", 0.6667, 0.6667, 0.2197], ["N", 0.8333, 1.0, 0.2197], ["N", 0.6667, 0.1667, 0.2197], ["N", 0.8333, 0.5, 0.2197], ["N", 0.0, 0.8333, 0.2197], ["N", 1.0, 0.3333, 0.2197], ["H", 0.3333, 1.0, 0.2401], ["H", 0.1667, 0.1667, 0.2401], ["H", 0.3333, 0.5, 0.2401], ["H", 0.5, 0.8333, 0.2401], ["H", 0.6667, 0.6667, 0.2401], ["H", 0.6667, 0.1667, 0.2401], ["H", 0.8333, 0.5, 0.2401], ["H", 0.0, 0.8333, 0.2401], ["H", 1.0, 0.3333, 0.2401], ["O", 0.5039, 0.006, 0.964], ["Si", 0.8072, 0.9729, 0.9514], ["Sr", 0.957, 0.5163, 0.6742], ["O", 0.7739, 0.122, 0.8061], ["Si", 0.6833, 0.619, 0.8712], ["O", 0.1306, 0.6628, 0.9015], ["O", 0.8514, 0.6813, 0.5951], ["O", 0.4103, 0.9548, 0.8323], ["O", 0.0034, 0.8668, 0.6987], ["O", 0.1348, 0.8137, 0.5962], ["O", 0.818, 0.6668, 0.749], ["O", 0.6875, 0.7041, 0.6598], ["O", 0.4896, 0.457, 0.9628], ["Si", 0.4667, 0.2224, 0.8967], ["Si", 0.1098, 0.8834, 0.7753], ["Sr", 0.8601, 0.8831, 0.7351], ["Si", 0.9374, 0.1848, 0.6585], ["O", 0.1297, 0.9337, 0.7446], ["Si", 0.1411, 0.519, 0.8972], ["Sr", 0.6456, 0.5267, 0.6262], ["O", 0.9781, 0.8784, 0.7888], ["Si", 0.999, 0.8339, 0.9536], ["O", 0.9843, 0.3973, 0.8994], ["O", 0.678, 0.8359, 0.9656], ["O", 0.489, 0.5353, 0.5928], ["O", 0.8601, 0.2673, 0.6656], ["O", 0.2374, 0.5183, 0.8728], ["Si", 0.1721, 0.8193, 0.9096], ["O", 0.9701, 0.5118, 0.8071], ["O", 0.6516, 0.7482, 0.7121], ["Si", 0.6672, 0.3499, 0.8489], ["Si", 0.5195, 0.3399, 0.9503], ["Si", 0.2957, 0.5363, 0.6638], ["O", 0.8378, 0.1659, 0.5951], ["O", 0.3231, 0.6434, 0.5955], ["O", 0.0572, 0.5168, 0.9622], ["O", 0.3921, 0.1694, 0.9584], ["O", 0.6506, 0.0051, 0.8514], ["O", 0.921, 0.4955, 0.7458], ["Si", 0.5069, 0.8856, 0.8389], ["Si", 0.3628, 0.1074, 0.6807], ["Si", 0.9302, 0.1206, 0.6129], ["O", 0.5074, 0.569, 0.876], ["O", 0.8727, 0.6848, 0.9637], ["O", 0.2564, 0.9759, 0.7918], ["Si", 0.7784, 0.5118, 0.7412], ["Sr", 0.9494, 0.1566, 0.895], ["Si", 0.2637, 0.9375, 0.8229], ["O", 0.3608, 0.5077, 0.6364], ["O", 0.3384, 0.6423, 0.9656], ["O", 0.2941, 0.8901, 0.9316], ["O", 0.2532, 0.1649, 0.6744], ["O", 0.2164, 0.3636, 0.5928], ["O", 0.7801, 0.9547, 0.9206], ["O", 0.498, 0.2323, 0.6964], ["O", 0.7243, 0.4903, 0.8683], ["Sr", 0.3563, 0.4964, 0.7344], ["Sr", 0.562, 0.6943, 0.924], ["O", 0.1438, 0.8978, 0.9698], ["O", 0.5405, 0.2405, 0.8689], ["Si", 0.5905, 0.6574, 0.686], ["O", 0.6397, 0.3406, 0.5973], ["O", 0.1062, 0.7168, 0.7189], ["O", 0.5383, 0.4872, 0.6916], ["O", 0.6282, 0.3772, 0.8203], ["Sr", 0.919, 0.9492, 0.8318], ["O", 0.4398, 0.7625, 0.8619], ["Si", 0.1322, 0.8759, 0.7145], ["Sr", 0.9281, 0.8759, 0.6558], ["Sr", 0.775, 0.3179, 0.7882], ["Si", 0.1968, 0.507, 0.954], ["O", 0.2111, 0.3878, 0.6794], ["O", 0.9821, 0.0279, 0.5968], ["O", 0.8337, 0.0364, 0.64], ["O", 0.9187, 0.1539, 0.8501], ["O", 0.988, 0.5376, 0.5961], ["O", 0.6582, 0.4062, 0.7606], ["Si", 0.1753, 0.2343, 0.6915], ["Sr", 0.6422, 0.1858, 0.6315], ["O", 0.982, 0.6894, 0.639], ["Sr", 0.668, 0.5781, 0.7945], ["O", 0.2823, 0.9729, 0.7009], ["O", 0.5264, 0.3571, 0.9178], ["O", 0.2363, 0.5218, 0.9225], ["O", 0.0306, 0.8083, 0.9231], ["Si", 0.4039, 0.6463, 0.8029], ["O", 0.1888, 0.5606, 0.7449], ["O", 0.7354, 0.7125, 0.8451], ["O", 0.2545, 0.6402, 0.8008], ["O", 0.9524, 0.9554, 0.9608], ["O", 0.6631, 0.3544, 0.9618], ["O", 0.0433, 0.2464, 0.6323], ["O", 0.4072, 0.0576, 0.6543], ["O", 0.7487, 0.464, 0.7094], ["Si", 0.418, 0.0379, 0.9428], ["O", 0.2119, 0.9079, 0.883], ["O", 0.0062, 0.1349, 0.6818], ["O", 0.2251, 0.0373, 0.8407], ["O", 0.1426, 0.7727, 0.825], ["O", 0.4329, 0.6399, 0.6815], ["O", 0.4912, 0.9866, 0.5989], ["Si", 0.394, 0.5968, 0.8597], ["O", 0.39, 0.5499, 0.8293], ["Sr", 0.3135, 0.8296, 0.6308], ["Si", 0.6141, 0.3925, 0.689], ["Si", 0.1129, 0.6467, 0.8039], ["O", 0.461, 0.5966, 0.7789], ["O", 0.2025, 0.6055, 0.6578], ["Si", 0.1899, 0.0359, 0.8725], ["Sr", 0.8472, 0.524, 0.9145], ["O", 0.6817, 0.3987, 0.6603], ["O", 0.177, 0.3589, 0.9641], ["O", 0.7374, 0.6662, 0.9013], ["O", 0.8445, 0.1214, 0.9643], ["O", 0.5183, 0.8077, 0.8123], ["O", 0.7687, 0.2829, 0.8469], ["Si", 0.0854, 0.6167, 0.7447], ["Si", 0.9886, 0.6762, 0.6074], ["O", 0.107, 0.723, 0.7729], ["Si", 0.3386, 0.5094, 0.6048], ["Si", 0.7835, 0.1467, 0.8373], ["O", 0.4957, 0.1184, 0.9157], ["O", 0.3039, 0.1691, 0.8908], ["O", 0.201, 0.249, 0.7222], ["O", 0.0404, 0.0156, 0.8761]]}, "definitions": "The barrier for holes is the channel's valence edge less the insulator's, and that for electrons is the insulator's conduction edge less the channel's. By our own rule, the glass's valence edge passes over one filled level for every 20 anions, which in oxides usually puts it 0.2 to 0.7 eV under the highest, and with nitrogen can put it further. Its conduction edge passes over up to as many empty levels that are spread over fewer than ten atoms.", "run_times": ["r²SCAN and HSE06 on the channel's crystal (4 atoms): 11 s on 16 vCPUs (Intel Xeon).", "melt, quench and vibrations of the glass with PET-MAD, 6 runs (108 atoms): 1,005 to 2,732 s each on 4 vCPUs (AMD EPYC, Intel Xeon).", "r²SCAN relaxation of the glass in the DFT code, 6 runs (108 atoms): 101 to 425 s each on 16 vCPUs (AMD EPYC, Intel Xeon).", "levels of the glass in the DFT code, once with HSE06 and twice with dielectric-dependent PBE0, 6 runs (108 atoms): 180 to 678 s each on 16 vCPUs (AMD EPYC, Intel Xeon).", "melt and quench of the insulator on the channel with PET-MAD, 10 runs (293 atoms): 996 to 2,122 s each on 16 vCPUs (AMD EPYC, Intel Xeon).", "r²SCAN relaxation of the stack in the DFT code, 10 runs (383 atoms): 360 to 861 s each on 16 vCPUs (AMD EPYC, Intel Xeon)."]}